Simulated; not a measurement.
{"formula": "Sr2InSbSe5", "space_group": "Cmc2_1", "property": "relaxed structure and formation energy", "method": {"name": "r²SCAN+rVV10", "program": "dft"}, "notes": ["A learned potential took the relaxation's first steps, and DFT finished it. No distortion of lower symmetry was looked for, except any that an order of spins or orbitals brings, so the crystal may be unstable against one.", "The values with spin–orbit coupling rest on a further run, with no atom moved. All the others leave it out.", "The hull is built from a list of measured and predicted phases of these elements, in the same method. Most of those were relaxed by a learned potential and then loosely by DFT, which in a few left the potential's cell as it was.", "A label such as Sr1 counts that element's sites, in the structure's order.", "Our list of phases has no other structure of this formula, so none was compared.", "Without spin–orbit coupling, a narrow gap in r²SCAN+rVV10 of a compound of Sb, Te, Hg or Tl can be too wide as well as too narrow."], "values": {"formation_energy_eV_per_atom": -1.343, "energy_above_hull_meV_per_atom": 7, "cohesive_energy_eV_per_atom": 3.88, "band_gap_eV": 1.14, "gap_is_direct": false, "least_direct_gap_eV": 1.57, "density_g_per_cm3": 5.38, "volume_Å3_per_atom": 27.67, "magnetic_order": "none", "formation_energy_with_spin_orbit_eV_per_atom": -1.339, "band_gap_with_spin_orbit_eV": 1.12, "least_direct_gap_with_spin_orbit_eV": 1.53, "dimensions_of_bonding": 3, "is_polar": true, "nearest_neighbours_Å": {"In–Se": 2.54, "Sb–Se": 2.63, "Sr–Se": 3.14}, "neighbours": {"Sr1 and Sr2": "8 Se at 3.14 to 3.54 Å", "In": "4 Se (1 at 2.54, 2 at 2.59 and 1 at 2.65 Å) [InSe₄ tetrahedron, angles 94 to 117°]", "Sb": "6 Se at 2.63 to 3.25 Å [SbSe₆ octahedron, uneven bonds, angles 84 to 96°]", "Se1": "2 In at 2.59 Å (108° apart), 1 Sb at 3.25 Å and 2 Sr at 3.27 and 3.54 Å", "Se2": "2 Sb at 2.82 Å (96° apart) and 3 Sr (1 at 3.14 and 2 at 3.24 Å)", "Se3": "1 In at 2.65 Å, 2 Sb at 3.00 Å and 3 Sr (2 at 3.41 and 1 at 3.42 Å)", "Se4": "1 Sb at 2.63 Å and 4 Sr (2 at 3.20 and 2 at 3.23 Å)", "Se5": "1 In at 2.54 Å and 4 Sr (2 at 3.14 and 2 at 3.21 Å)"}, "shortest_distances_of_other_pairs_Å": {"In–Sb": 3.74}, "lowest_mixture_of_other_formulas": [{"formula": "Sr3Sb4Se9", "space_group": "Pna2_1", "share_of_atoms": 0.444, "formation_energy_eV_per_atom": -1.088, "structure_is_by_analogy": true}, {"formula": "SrIn2Se4", "space_group": "Fddd", "share_of_atoms": 0.389, "formation_energy_eV_per_atom": -1.206, "structure_is_from": "the Materials Project"}, {"formula": "SrSe", "space_group": "Fm-3m", "share_of_atoms": 0.167, "formation_energy_eV_per_atom": -2.388, "structure_is_from": "the Materials Project"}], "energy_above_that_mixture_meV_per_atom": 7}, "structure": {"cell": {"a": 4.192, "b": 18.493, "c": 12.849}, "sites": [["Sr", "4a", 0, 0.1113, 0], ["Sr", "4a", 0, 0.1285, 0.3738], ["In", "4a", 0, 0.4405, 0.2381], ["Sb", "4a", 0, 0.2181, 0.6616], ["Se", "4a", 0, 0.0445, 0.621], ["Se", "4a", 0, 0.2807, 0.0143], ["Se", "4a", 0, 0.3099, 0.3237], ["Se", "4a", 0, 0.3593, 0.6838], ["Se", "4a", 0, 0.4949, 0.9125]], "relaxed_in": "r²SCAN+rVV10", "before_relaxation": {"source": "a calculated one from the Alexandria database", "space_group": "Cmc2_1", "cell": {"a": 4.234, "b": 18.773, "c": 12.984}, "sites": [["Sr", "4a", 0, 0.1114, 0], ["Sr", "4a", 0, 0.1279, 0.3713], ["In", "4a", 0, 0.4396, 0.2357], ["Sb", "4a", 0, 0.2178, 0.6587], ["Se", "4a", 0, 0.0464, 0.617], ["Se", "4a", 0, 0.2794, 0.0103], ["Se", "4a", 0, 0.3091, 0.3196], ["Se", "4a", 0, 0.3592, 0.6821], ["Se", "4a", 0, 0.4956, 0.9102]]}}, "notes_on_the_results": {"notes": ["Through its 8 Se, Sr1 shares faces with 3 Sr, edges with 3 Sr, 2 In and 3 Sb, and corners with 4 Sr, 2 In and 3 Sb. Through its 8 Se, Sr2 shares faces with 3 Sr and 1 Sb, edges with 3 Sr and 2 Sb, and corners with 4 Sr, 5 In and 2 Sb. Through its 4 Se, In shares edges with 2 Sr and 2 Sb, and corners with 7 Sr and 2 In (In–Se–In 108°). Through its 6 Se, Sb shares a face with 1 Sr, edges with 5 Sr, 2 In and 2 Sb, and corners with 5 Sr.", "The formation energy is relative to fcc Sr (ferromagnetic in r²SCAN+rVV10, unlike the real metal; the moments lower that metal by about 8 meV per Sr atom), fcc In, rhombohedral Sb and trigonal Se.", "No moments survive from a start with parallel spins.", "The band gap is indirect, from a point near k = (0.24, 1, 0) to Γ. The least direct gap lies at Γ. Here k is in the reciprocal axes of the conventional cell."], "on_the_method": {"known_error": "On compounds with a large volume per atom in our tests, it missed measured formation enthalpies by 0.06 eV per atom and volumes by 1.7% on average. Its competing phases and elements may have used any of our builds. Put on one zero, their energies agreed within 0.13 meV per atom in nine of ten, but about one magnetic run in fifty ended in another state."}}, "run_times": {"relaxation_and_ground_state": ["The learned potential PET-MAD, first guess at the structure, which DFT may not use (18 atoms): 19 s on 4 vCPUs (AMD EPYC).", "r²SCAN+rVV10 single point, 2 runs (18 atoms, 20 k-points): 18 s and 36 s (spin-polarised) on 4 vCPUs (AMD EPYC).", "r²SCAN+rVV10 single point (18 atoms, 80 k-points): 16 s on 16 vCPUs (AMD EPYC).", "r²SCAN+rVV10 relaxation (18 atoms, 20 k-points, 8 steps): 20 s on 16 vCPUs (AMD EPYC).", "r²SCAN+rVV10 single point with band energies (18 atoms, 20 k-points, bands at 48 k-points): 16 s on 16 vCPUs (AMD EPYC).", "r²SCAN+rVV10 single point with band energies (18 atoms, 20 k-points, bands at 10 k-points): 27 s on 4 vCPUs (AMD EPYC).", "r²SCAN+rVV10+SOC single point with band energies (18 atoms, 20 k-points, bands at 11 k-points): 32 s on 16 vCPUs (AMD EPYC).", "Together these used 29 vCPU-minutes."]}}